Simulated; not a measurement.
{"formula": "CsMnScCl6", "space_group": "P312", "property": "magnetic ordering temperature, exchange couplings and magnons", "method": {"name": "r²SCAN+U+rVV10 (U = 1.7 eV on Mn) fit to collinear orders' energies, with a classical Monte Carlo", "program": "The DFT code and UppASD 6.0.2", "known_error": "On oxides and fluorides with a U it was mostly too low, and came within a quarter of the measured ordering temperature for 7 of 9 in our first test but only 1 of 11 in a second, where it gave 0.1 to 2 times the measured one, and it was far too high for a ferromagnetic iodide."}, "notes": ["These values belong to the calculated collinear order, which may well not be the real one, and another order would have others.", "The couplings are from the energies of collinear orders, with the relaxed crystal held. 10 runs were made, in cells of up to 36 atoms. The k-meshes have 12 to 32 points.", "The model leaves out anisotropy, which can hold a collinear order against a small gain.", "The Curie–Weiss temperature is much rougher than an ordering temperature, and can have the wrong sign where couplings compete.", "A coupling's neighbours are the number of such pairs that an atom of its first site has, on average.", "With the same couplings, quantum spins S would have mean-field and Curie–Weiss temperatures (S + 1)/S times as large as these classical ones.", "With a U the couplings and magnons may still be too strong. Classical spins order too low, which can hide that in the temperature.", "The remaining notes are on the crystal's structure and ground state.", "In our tests on five chlorides and bromides, the gap in r²SCAN with a U was up to 1.5 eV too narrow.", "r²SCAN+U+rVV10 can choose the wrong magnetic order, or give one to a crystal that really has none."], "caution": "Some of these results are doubtful; see the notes after them.", "structure": {"cell": {"a": 6.518, "c": 7.732}, "sites": [["Cs", "1a", 0, 0, 0], ["Mn", "1d", "1/3", "2/3", 0.5], ["Sc", "1f", "2/3", "1/3", 0.5], ["Cl", "6l", 0.3734, 0.0052, 0.3137]], "relaxed_in": "r²SCAN+U+rVV10 (U = 1.7 eV on Mn)", "starting_structure": "a calculated one from the Alexandria database"}, "values": {"curie_temperature_K": null, "mean_field_temperature_K": null, "curie_weiss_temperature_K": -0.63, "model_keeps_the_order": false, "magnon_bandwidth_meV": null, "mean_spins_with_what_they_induce_μB": {"Mn": 5.0}, "chief_couplings": [{"pair": "Mn–Mn", "distance_Å": 6.52, "neighbours": 6, "J_meV": -0.03}, {"pair": "Mn–Mn", "distance_Å": 7.73, "neighbours": 2, "J_meV": -0.01}]}, "ground_state": {"method": "r²SCAN+U+rVV10", "program": "dft", "energy_above_hull_meV_per_atom": 32, "magnetic_order": "ferromagnetic", "kind_of_order_is_decided_in_this_method": false}, "notes_on_the_results": {"notes": ["They are fitted to E = −Σ J e·e over pairs of unit vectors, so a positive J favours parallel spins. There are 2 couplings, out to 7.7 Å, which take in those of longer bonds. The fit misses the energies by 0.00 meV per spin, where those energies span 0.11 meV per spin. One of the orders lies 0.11 meV per spin below the calculated order.", "All of one atom's couplings add up to: Mn −0.16 meV.", "Cooled in UppASD, the model ends in a spiral with a period of about 8.3 Å, 0.12 meV per spin below this order. In that state the Mn–Mn pairs at 6.52 Å that are parallel in this order have a mean cosine of −0.50, and the Mn–Mn pairs at 7.73 Å that are parallel in this order have a mean cosine of −1.00.", "In a classical Monte Carlo (UppASD) the cooled state orders at 0.17 K, against 0.33 K in mean field. Since that state isn't the collinear order that was calculated, neither of its temperatures is given as a value.", "The remaining notes are on the crystal's structure and ground state.", "The magnetic order is undecided, since the lowest states are too close to rank with confidence.", "The gap depends on the order: in r²SCAN+U+rVV10 and on the same k-points, another state, with opposed spins and no net moment, has a gap that is 0.06 eV wider."]}, "run_times": {"this_property": ["r²SCAN+U+rVV10 single point, 8 runs (spin-polarised): from 9 s (18 atoms, 18 k-points) to 42 s (36 atoms, 12 k-points) on 16 vCPUs, summing to 3.1 min.", "r²SCAN+U+rVV10 single point, 2 runs (18 atoms, 32 k-points, spin-polarised): 35 to 90 s each on 4 vCPUs (Intel Xeon).", "UppASD, classical Heisenberg Monte Carlo temperature scan with the model's ground state (1 spin and 4 couplings per cell, supercells of some thousands of spins): 25 s on 16 vCPUs (AMD EPYC).", "Together these used 65 vCPU-minutes."]}}